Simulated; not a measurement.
{"formula": "TlCaUBr6", "space_group": "P-31c", "property": "magnetic ground state among collinear orders", "method": {"name": "r²SCAN+U (U = 1 eV on uranium)", "program": "dft", "known_error": "On oxides and halides of Ce and uranium we have tested it on only two measured magnets, which are too few to give its error."}, "notes": ["The moments are spins alone, and a site's is that within a sphere whose radius is about 0.4 of its atom's shortest bond.", "The values with spin–orbit coupling rest on a further run, with no atom moved and the spins started along c. All the others leave it out. A small change in an actinide's spin doesn't show that the coupling matters little.", "The moments on uranium are the spins alone, without the orbital moment, which opposes the spin and is usually as large or larger. The real moments on uranium, and their order, may be quite different, or they may vanish.", "In our tests on UO₂, CeO₂ and CeF₃, the gap in r²SCAN+U was about 1 to 3 eV too narrow (against the measured gaps in Chen and Kaltsoyannis, J. Phys. Chem. C 126, 11426, 2022; Lukens et al., Chemical Science, 2023; and Itoh et al., Journal of Luminescence, 2009).", "With spin–orbit coupling a gap in r²SCAN+U is usually too narrow, so it needn't be nearer the real one than the gap without."], "caution": "Some of these results are doubtful; see the notes after them.", "structure": {"cell": {"a": 7.563, "c": 14.051}, "sites": [["Tl", "2b", 0, 0, 0], ["Ca", "2c", "1/3", "2/3", 0.25], ["U", "2d", "2/3", "1/3", 0.25], ["Br", "12i", -0.0029, 0.3658, 0.6324]], "relaxed_in": "r²SCAN+U (U = 1 eV on uranium)", "starting_structure": "a calculated one from the Alexandria database"}, "values": {"magnetic_order": "ferromagnetic", "kind_of_order_is_decided_in_this_method": false, "net_moment_μB_per_formula_unit": 3.0, "magnetisation_T": 0.1, "site_moments_μB": {"U": 2.79}, "with_spin_orbit": {"sizes_of_spin_moments_μB": {"U": 2.68}, "net_spin_moment_μB_per_formula_unit": 2.9}, "without_it_on_the_same_k_points": {"sizes_of_spin_moments_μB": {"U": 2.79}, "net_spin_moment_μB_per_formula_unit": 3.0}, "list_of_orders": [{"order": "parallel spins", "energy_meV_per_magnetic_atom": 0}, {"order": "spins opposed in none of the U–U pairs at 7.56 Å and half at 8.27 Å", "energy_meV_per_magnetic_atom": 0.0}, {"order": "spins opposed in none of the U–U pairs at 7.56 Å and all at 8.27 Å", "energy_meV_per_magnetic_atom": 0.1}, {"order": "spins opposed in 2/3 of the U–U pairs at 7.56 Å and 2/3 at 8.27 Å", "energy_meV_per_magnetic_atom": 0.1}]}, "ground_state": {"method": "r²SCAN+U", "program": "dft", "energy_above_hull_meV_per_atom": 27}, "notes_on_the_results": {"notes": ["By their coarse meshes of k-points, the list's energies can be several meV off.", "The magnetic order is undecided, since the lowest states are too close to rank with confidence. One of them has opposed spins and no net moment, and the values are for another. The spins lie 7.6 Å or more apart and hardly couple, so they would be paramagnetic at all but the lowest temperatures.", "This is the lowest state found from seven collinear starts. The list's distances and energies, per U, are from rougher runs with fewer k-points, on the structure relaxed from parallel spins. The gap depends on the order: in r²SCAN+U and on the same k-points, another state, with opposed spins and no net moment, has a gap that is 0.07 eV wider. The list leaves out further states, from +0.1 up.", "The electrons with a U may settle in several states, and this is the lowest that a search found in this cell."]}}